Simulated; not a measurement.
{"step": "Pt(C2H5)F5* → Pt(C2H4)F5* + H*", "face": "Pt(111)", "about": "Part of a network of reactions for the thermal atomic layer deposition of Pt on itself. The slab was cut from the crystal at rev-vdW-DF2's lattice (a = 3.954 Å), and is 6.8 Å thick, with its lowest 50% of atoms held. In rev-vdW-DF2's tests of this slab with Cl, CO and an adatom, a finer k-mesh than the energies' moved an energy of adsorption by up to 0.02 eV (1.5%), a wider cell (where the site was the same) by 0.03 eV (1.7%), and more held layers by 0.04 eV (2.7%), where the percentages are of those energies' mean size.", "method": "Plane-wave PAW DFT in our DFT code. rev-vdW-DF2 made the structures and vibrations, from starts that learned potentials proposed, and r²SCAN+rVV10, optB88-vdW and RPBE are single points on those structures. optB88-vdW is close kin to rev-vdW-DF2, so their agreement shows little, and RPBE has no dispersion, so it binds large fragments too weakly. A star marks what is adsorbed. Each fragment is alone in its cell on a clean face, where a film that grows is crowded and rough. Energies are electronic, with no zero-point energy unless they say so. The slab is Pt76, with its lowest 38 atoms held, in a cell of 1.29 nm² by 25 Å, with a dipole correction. Its k-mesh is 2×2 shifted for structures and 3×3 shifted for energies, which are extrapolated from a Gaussian smearing of 0.2 eV. Each energy had a search for lower electronic states. rev-vdW-DF2's also tested for a magnet, and the other methods have spin only where it found one. Wavenumbers are with the slab held still, so by the reduced mass the stretch of a bond to one of its atoms is too low, by up to about half where that atom is much the lighter. Reactants and products are each at their lowest found, and apart, from runs that aren't among those timed here. Atoms count as bonded within 1.22 times the sum of their covalent radii plus 0.1 Å, and hollows of different stacking aren't told apart.", "search": "The learned potential PET-MAD began 18 scans and 40 guesses with the bonds half made, and refined the lowest, which it also tried at 24 other places. Another learned potential climbed from 32 copies of the lowest tops. DFT tried 1 of the lowest paths, and a lower one may exist. Moves between sites and conformers are taken to be faster than the step. One calculator jumped between all these structures, which is the likely cause of any warning on its trajectory's energy.", "known_errors": ["Against 15 barriers of small molecules on Ru, Rh, Ir and NiAl, derived from measurements (three are those of functionals that match molecular beams, one of them RPBE), the mean absolute error was 0.41 eV (46% of the mean size) in rev-vdW-DF2, 0.50 (55%) in r²SCAN+rVV10, 0.35 (39%) in optB88-vdW and 0.16 (18%) in RPBE. On average rev-vdW-DF2 put the 7 from the gas 0.56 eV (77%) too low, the 5 splittings on the surface 0.29 eV (31%) too low and the 3 recombinations 0.28 eV (22%) too high. In rev-vdW-DF2, 29 differences between them of over 0.2 eV (0.87 on average) were 58% off, and 86% had the right sign. So rev-vdW-DF2 missed our pass mark (0.2 eV and 25%, with differences under 50% off and 85% right in sign). RPBE met it. Trends between faces are barely tested. No measured case had a halogen, a precursor or a large ligand, or was on Mo or a silicide.", "In all 26 whole reactions that were checked against tabulated enthalpies (of metal halides, carbonyls and RuO₄), all four methods put the way from the gaseous precursor to the film too far uphill, by a mean 1.6 to 1.9 eV a molecule (47% to 57% of the mean size). Their spread doesn't show this error, and how it's shared among the steps is unknown.", "A random 162 steps were searched again on PET-MAD alone, about three times as hard and from another seed. In rev-vdW-DF2 its top was over 0.1 eV lower (about 14% of a typical barrier) in 24, and that much higher in 11. Only 10 of the lower ones were converged saddles that lead to the products, and those were at most 0.5 eV lower.", "As a test of the program alone, VASP made r²SCAN+rVV10 single points on the same structures for 1099 steps of smaller fragments without spin. Its barriers differed from our DFT code's by a mean 0.004 eV (0.6% of their mean size), and by at most 0.03."], "outcome": "The top is a saddle that was converged on DFT's forces, with a negative curvature along its mode. DFT relaxations from its two sides gave the structures before and after it. Those could stop at 0.05 eV/Å, so either may be a shelf and no true minimum.", "top_above_the_reactants_eV": {"rev-vdW-DF2": 0.99, "r²SCAN+rVV10": 0.9, "optB88-vdW": 1.09, "RPBE": 1.36, "range": "0.46 eV, 42% of their mean size (0.19 eV without RPBE)"}, "reaction_energy_eV": {"rev-vdW-DF2": 0.3, "r²SCAN+rVV10": 0.29, "optB88-vdW": 0.38, "RPBE": 0.36, "range": "0.09 eV, 27% of their mean size (0.09 eV without RPBE)", "signs": "agree"}, "rates": {"about": "By transition-state theory, at kT/h over the highest in free energy of the top and the two sides, with no tunnelling, diffusion or count of equivalent paths. Where two fragments meet, a constant is per site, and is to be multiplied by both coverages. The adsorbate's atoms vibrate harmonically on a rigid slab, with imaginary modes and those under 50 cm⁻¹ raised to that, which understates the entropy of what is loosely bound.", "°C": [200, 300, 400], "forward": {"rev-vdW-DF2_zero_point_change_to_the_top_eV": -0.14, "rev-vdW-DF2_prefactor_over_the_top_at_300_°C_per_s": "9.9e+11", "log10_rate_constant_per_s": {"rev-vdW-DF2": [2.9, 4.5, 5.7], "r²SCAN+rVV10": [3.9, 5.3, 6.4], "optB88-vdW": [1.9, 3.7, 5.0], "RPBE": [-1.0, 1.3, 3.0], "range": [4.9, 4.0, 3.4], "range_without_RPBE": [2.0, 1.6, 1.4]}}, "backward": {"rev-vdW-DF2_zero_point_change_to_the_top_eV": -0.02, "rev-vdW-DF2_prefactor_over_the_top_at_300_°C_per_s": "2.7e+12", "log10_rate_constant_per_s": {"rev-vdW-DF2": [5.1, 6.4, 7.3], "r²SCAN+rVV10": [6.1, 7.2, 8.0], "optB88-vdW": [5.1, 6.4, 7.3], "RPBE": [1.9, 3.8, 5.1], "range": [4.2, 3.4, 2.9], "range_without_RPBE": [1.0, 0.8, 0.7]}}}, "in_rev-vdW-DF2": {"apart": {"Pt(C2H5)F5*": "F to 1 Pt (×3)", "Pt(C2H4)F5*": "F to 1 Pt (×3)", "H*": "H to 3 Pt"}, "along_the_path": {"before": {"eV_against_the_top_on_the_structures_mesh": -1.02, "parting_C5–H6_Å": 1.11, "bonded": "F to 1 Pt (×3)"}, "top": {"eV_against_the_top_on_the_structures_mesh": 0.0, "parting_C5–H6_Å": 1.64, "bonded": "C to 1 Pt; H to 1 Pt; F to 1 Pt (×3)"}, "after": {"eV_against_the_top_on_the_structures_mesh": -0.58, "parting_C5–H6_Å": 2.64, "bonded": "C to 1 Pt; H to 3 Pt; F to 1 Pt (×3)"}}, "at_the_top": {"bonds_to_the_slab_Å": {"C5–Pt(s)": [2.3], "H6–Pt(s)": [1.61], "F10–Pt(s)": [2.12], "F11–Pt(s)": [2.05], "F13–Pt(s)": [2.11]}, "own_bonds_Å": {"Pt1–C2": 2.02, "C2–C5": 1.51, "Pt1–F9": 1.91, "Pt1–F10": 2.02, "Pt1–F12": 1.91, "Pt1–F13": 2.01}, "bader_charge_e": -0.96, "bader_charges_e": {"Pt1": 1.5, "C2": 0.0, "C5": -0.08, "F9": -0.53, "F10": -0.57, "F11": -0.59, "F12": -0.53, "F13": -0.57}, "work_function_eV": {"clean": 5.95, "with_it": 6.8}, "d_band_centre_of_the_bonded_atoms_when_clean_eV": -2.18, "largest_move_of_a_slab_atom_Å": 0.24, "wavenumbers_cm-1": "867i 38 39 65 70 106 127 133 157 202 206 216 217 239 297 306 334 344 351 393 471 483 551 603 606 746 822 961 1006 1056 1117 1214 1366 1387 1973 2932 2961 3015 3034", "structure_Å": "Pt1 0.00 0.00 3.30; C2 -1.33 1.49 3.60; H3 -0.98 1.99 4.53; H4 -2.28 0.98 3.79; C5 -1.38 2.54 2.51; H6 -2.33 1.66 1.51; H7 -2.18 3.27 2.73; H8 -0.42 3.06 2.40; F9 -0.91 -1.11 4.56; F10 1.08 1.20 2.09; F11 1.33 -1.64 2.13; F12 1.24 0.63 4.61; F13 -1.39 -0.74 2.05; Pt(s) -1.54 2.25 0.24; Pt(s) 1.09 1.15 -0.02; Pt(s) 1.40 -1.71 0.08; Pt(s) -1.24 -0.60 -0.05"}}, "notes": ["Past the top further bonds part, to give Pt(C2H4)F4* + F* + H*, so the path doesn't end at the equation's products, and any backward rate follows only from detailed balance."], "run_times": ["a search for a fragment's poses with the learned potential PET-MAD (89 atoms): 722 s on 16 vCPUs (AMD EPYC).", "a search for a step's saddles with the learned potential PET-MAD (89 atoms): 846 s on 16 vCPUs (AMD EPYC).", "rev-vdW-DF2 search for a saddle and its ends in our DFT code, with the learned potential PET-MAD choosing the steps (89 atoms): 751 s on 16 vCPUs (AMD EPYC).", "rev-vdW-DF2 relaxation of a slab in our DFT code (76 atoms): 85 s on 16 vCPUs (Intel Xeon).", "rev-vdW-DF2 single point on a slab in our DFT code, with a search for lower electronic states, 3 runs (76 to 89 atoms): 26 to 671 s each on 16 vCPUs (AMD EPYC).", "r²SCAN+rVV10 single point on a slab in our DFT code, with a search for lower electronic states, 2 runs (76 to 89 atoms): 201 to 415 s each on 16 vCPUs (AMD EPYC).", "optB88-vdW single point on a slab in our DFT code, with a search for lower electronic states, 2 runs (76 to 89 atoms): 106 to 197 s each on 16 vCPUs (AMD EPYC, Intel Xeon).", "RPBE single point on a slab in our DFT code, with a search for lower electronic states, 2 runs (76 to 89 atoms): 80 to 88 s each on 16 vCPUs (AMD EPYC, Intel Xeon).", "searches for saddles and their ends with a learned potential, and not DFT (89 atoms): 15 s on one shared H100.", "rev-vdW-DF2 force constants of an adsorbate by finite differences in our DFT code, 3 runs (89 atoms): 769 to 1,016 s each on 16 vCPUs (AMD EPYC, Intel Xeon)."]}